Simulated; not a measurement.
{"formula": "YBiO3", "space_group": "R-3", "property": "orbital make-up of the electronic states", "method": {"name": "r²SCAN, with Löwdin's projections of the states", "program": "our DFT code", "known_error": "In our tests on 61 crystals, our DFT code and VASP agreed within 0.05 eV on a centre and 1 point on a share nine times in ten, but another choice of orbitals often changes a share by 10 to 60% of itself, and typically moves a centre by 0.1 eV, or by 0.3 for an early metal's d and 0.7 for a metal's p."}, "notes": ["Our DFT code projects the states on free atoms' orbitals, made orthogonal by Löwdin's method, and our own script averages over energy, so counts and shares are approximate.", "A shell's centre is the mean energy of the middle 80% of its filled states, over all its element's atoms, and its marks are the means around their 10% and 90% points. Its count includes its share of the bonds, so a formally empty shell has one too.", "What a shell has below the lowest energy that is counted, as in the 2s bands of N, O and F, is left out, so its count can be short.", "Energies are from the valence-band top, and states are counted down to −12 eV, or −17 for Bi 6s. A shell may have gaps between its marks, so its centre is a mean and needn't be a level. Weight in a distant band can pull a mark far out, and the centre too.", "The shares of the highest filled and the lowest empty state are means over any states that are degenerate with them. Those within 0.3 eV can differ, since a flatter band nearby can outweigh that state.", "The rest of the states lies in shells that aren't named, such as most elements' outer s, or in no orbital, as between the atoms. Most metals' empty p shells aren't projected on, so their neighbours' counts and shares take in part of that weight.", "The d shell of Y is wide enough to take in part of the neighbours' states, so its weight in the filled states can be too high.", "These states are calculated without spin–orbit coupling, which would split Bi 6p.", "The remaining notes are on the crystal's structure and ground state.", "With spin–orbit coupling a gap in r²SCAN is usually too narrow, so it needn't be nearer the real one than the gap without."], "caution": "The crystal's structure or ground state is in some doubt; see the notes after the results.", "values": {"filled_shells": {"Y 4d": {"electrons_per_atom": 1.2, "centre_eV": -2.86, "lower_mark_eV": -5.1, "upper_mark_eV": -1.3}, "Bi 6s": {"electrons_per_atom": 1.7, "centre_eV": -8.22, "lower_mark_eV": -9.6, "upper_mark_eV": -0.6}, "Bi 6p": {"electrons_per_atom": 1.4, "centre_eV": -3.63, "lower_mark_eV": -4.6, "upper_mark_eV": -1.8}, "O 2p": {"electrons_per_atom": 5.0, "centre_eV": -2.31, "lower_mark_eV": -4.2, "upper_mark_eV": -0.8}}, "shares_within_0.3_eV_of_the_valence_band_top_percent": {"O 2p": 78, "Bi 6s": 13, "Bi 6p": 4, "Y 4d": 2, "the rest": 2}, "shares_within_0.3_eV_of_the_conduction_band_bottom_percent": {"Bi 6p": 47, "O 2p": 14, "Y 4d": 10, "Bi 6s": 7, "the rest": 21}, "shares_of_the_highest_filled_state_percent": {"O 2p": 82, "Bi 6s": 11, "Bi 6p": 4, "Y 4d": 1, "the rest": 2}, "shares_of_the_lowest_empty_state_percent": {"Bi 6p": 46, "O 2p": 13, "Y 4d": 12, "Bi 6s": 8, "the rest": 21}}, "structure": {"cell": {"a": 6.026, "c": 14.748}, "sites": [["Y", "6c", 0, 0, 0.1389], ["Bi", "6c", 0, 0, 0.3572], ["O", "18f", 0.0424, 0.2902, 0.7465]], "relaxed_in": "r²SCAN", "starting_structure": "a calculated one from the Alexandria database"}, "ground_state": {"method": "r²SCAN", "program": "our DFT code", "energy_above_hull_meV_per_atom": 79, "magnetic_order": "none"}, "notes_on_the_results": {"notes": ["The remaining notes are on the crystal's structure and ground state.", "Another structure of this formula, one built by analogy in space group C2/c, lies 28 meV per atom below the crystal.", "Without spin–orbit coupling, a wide gap in r²SCAN of an oxide of Bi is typically within about 10% of the measured edge of absorption."]}, "run_times": {"this_property": ["Our DFT code, r²SCAN single point with density of states (10 atoms, 5×5×5 k-mesh, 11×11×11 k-mesh for the density of states): 10 s on 16 vCPUs (AMD EPYC)."]}}